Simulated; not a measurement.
{"series": "Conductors on both sides of about 15 Å of melt-quenched TaN", "what_changes": "the conductor", "about": "These values are gathered from the members' own records, and the series may have further members that aren't given here. A pair of members is compared in the methods that have both. The methods disagree on it if two put it in opposite orders, each by more than any stated margin, and it's otherwise too close to tell if one is within that margin. Signs are counted likewise. A percentage is null where the mean size is within the margin. Agreement between methods doesn't show that they're right.", "quantities": [{"quantity": "the specific resistance at 300 K, in fΩ m²", "methods_and_checks": ["Landauer transmission at zero bias between perfect leads, by plane-wave DFT, with every method on one structure. The value is 1/G − (1/G₁ + 1/G₂)/2, where G₁ and G₂ are the ballistic conductances of the two leads alone. Each quenched film is another random sample. In our first ten, a film's three samples spanned a median 19% in resistance, and 5% (but up to 42%) in rigid work. So a difference of that size between members may be chance, however well the methods agree on it. This method missed its lab check. On sharp joins of 27 pairs of elemental metals, the main method differed from the resistances measured in cold, mostly sputtered multilayers by a factor of 1.8 on average, with 16 too high, and several off by over threefold. A magnet counted by a quarter of the sum of its two spins' resistances. Without the 4 pairs that mix most in those samples the mean factor was 1.6. Where two pairs' measurements differ by over 75%, it ordered them rightly 83% of the time. Through a layer of h-BN it was many orders of magnitude under the one measurement, whose transferred sheet may not have been in clean contact. We found no usable measurement for a conducting liner, a residue or a compound's join."], "members": [{"member": "Cu(111)", "note": "The film is disordered, apart from any layering: in its most ordered slice of 16 heavy atoms, the strongest Bragg peak off the normal has 0.78 of a lattice's amplitude, against 0.72 for random places. Of its 48 N atoms, the lower lead bonds to none and the upper to 2. Other samples, in r²SCAN: 4.73 (0.40 J/m² higher) and 6.14 (0.57 J/m² higher).", "r²SCAN": 6.39, "PBEsol": 5.81, "LAK": 6.71}, {"member": "Ir(111)", "note": "The film is disordered, apart from any layering: in its most ordered slice of 16 heavy atoms, the strongest Bragg peak off the normal has 0.84 of a lattice's amplitude, against 0.71 for random places. Of its 48 N atoms, the lower lead bonds to none and the upper to none. Other samples, in r²SCAN: 7.27 (0.55 J/m² higher) and 7.48 (0.56 J/m² higher).", "r²SCAN": 6.5, "PBEsol": 5.55, "LAK": 7.18}, {"member": "Mo(110)", "note": "The film is disordered, apart from any layering: in its most ordered slice of 16 heavy atoms, the strongest Bragg peak off the normal has 0.81 of a lattice's amplitude, against 0.71 for random places. Of its 53 N atoms, the lower lead bonds to 6 and the upper to 4. Other samples, in r²SCAN: 5.68 (0.05 J/m² higher) and 5.94 (0.12 J/m² higher).", "r²SCAN": 5.74, "PBEsol": 5.24, "LAK": 6.15}, {"member": "Rh(111)", "note": "The film is disordered, apart from any layering: in its most ordered slice of 16 heavy atoms, the strongest Bragg peak off the normal has 0.82 of a lattice's amplitude, against 0.72 for random places. Of its 47 N atoms, the lower lead bonds to none and the upper to none. Other samples, in r²SCAN: 8.13 (0.02 J/m² higher) and 8.43 (0.14 J/m² higher).", "r²SCAN": 8.5, "PBEsol": 7.24, "LAK": 9.52}, {"member": "Ru(0001)", "note": "The film is disordered, apart from any layering: in its most ordered slice of 16 heavy atoms, the strongest Bragg peak off the normal has 0.83 of a lattice's amplitude, against 0.73 for random places. Of its 48 N atoms, the lower lead bonds to 5 and the upper to 1. Other samples, in r²SCAN: 6.72 (0.11 J/m² higher) and 5.8 (0.22 J/m² higher).", "r²SCAN": 8.17, "PBEsol": 6.87, "LAK": 9.29}], "agreement": {"margin": 0.02, "all methods": {"on_each_member's_sign": {"agree": 5, "disagree": 0}, "on_each_pair's_order": {"agree": 9, "disagree": 1}}, "PBEsol against r²SCAN": {"on_each_member's_sign": {"agree": 5, "disagree": 0}, "on_each_pair's_order": {"agree": 9, "disagree": 1}, "mean_difference": -0.918, "mean_absolute_difference_as_percent_of_the_mean_size": 13.0, "mean_absolute_difference_in_changes_between_members_as_percent_of_their_mean_size": 31.2}, "LAK against r²SCAN": {"on_each_member's_sign": {"agree": 5, "disagree": 0}, "on_each_pair's_order": {"agree": 10, "disagree": 0}, "mean_difference": 0.71, "mean_absolute_difference_as_percent_of_the_mean_size": 10.1, "mean_absolute_difference_in_changes_between_members_as_percent_of_their_mean_size": 30.3}}}, {"quantity": "the least rigid work of separation that was found, in J/m²", "methods_and_checks": ["Plane-wave DFT, at 0 K, with the other methods as single points. Each quenched film is another random sample. In our first ten, a film's three samples spanned a median 19% in resistance, and 5% (but up to 42%) in rigid work. So a difference of that size between members may be chance, however well the methods agree on it. The stack is parted at the weakest rigid cut that was found, which may run through the film, along one of its faces or just inside a lead. The rigid work of separation leaves each half's atoms as they were. Works of adhesion missed our lab check, on 12 similar pairs, nearly all with Cu. Clean cells at 0 K differed from the measurements, most of which were made hot, by 99% of their size on average (10 too high)."], "members": [{"member": "Cu(111)", "note": "The film is disordered, apart from any layering: in its most ordered slice of 16 heavy atoms, the strongest Bragg peak off the normal has 0.78 of a lattice's amplitude, against 0.72 for random places. Of its 48 N atoms, the lower lead bonds to none and the upper to 2. The cut leaves the film whole, and tears 14 Cu from the upper lead (whose planes have 14). Other samples, in r²SCAN: 2.41 and 2.70.", "r²SCAN": 2.88, "PBEsol": 3.02, "RPBE": 2.03}, {"member": "Ir(111)", "note": "The film is disordered, apart from any layering: in its most ordered slice of 16 heavy atoms, the strongest Bragg peak off the normal has 0.84 of a lattice's amplitude, against 0.71 for random places. Of its 48 N atoms, the lower lead bonds to none and the upper to none. The cut leaves the film whole, and tears 12 Ir from the lower lead (whose planes have 12). Other samples, in r²SCAN: 3.83 and 3.83.", "r²SCAN": 3.83, "PBEsol": 4.21, "RPBE": 3.07}, {"member": "Mo(110)", "note": "The film is disordered, apart from any layering: in its most ordered slice of 16 heavy atoms, the strongest Bragg peak off the normal has 0.81 of a lattice's amplitude, against 0.71 for random places. Of its 53 N atoms, the lower lead bonds to 6 and the upper to 4. The cut leaves 1 N of the film below it and 53 Ta + 52 N above. Other samples, in r²SCAN: 5.12 and 5.03.", "r²SCAN": 4.82, "PBEsol": 5.03, "RPBE": 3.99}, {"member": "Rh(111)", "note": "The film is disordered, apart from any layering: in its most ordered slice of 16 heavy atoms, the strongest Bragg peak off the normal has 0.82 of a lattice's amplitude, against 0.72 for random places. Of its 47 N atoms, the lower lead bonds to none and the upper to none. The cut leaves the film whole, and tears 12 Rh from the upper lead (whose planes have 12). Other samples, in r²SCAN: 3.55 and 3.55.", "r²SCAN": 3.5, "PBEsol": 3.91, "RPBE": 2.77}, {"member": "Ru(0001)", "note": "The film is disordered, apart from any layering: in its most ordered slice of 16 heavy atoms, the strongest Bragg peak off the normal has 0.83 of a lattice's amplitude, against 0.73 for random places. Of its 48 N atoms, the lower lead bonds to 5 and the upper to 1. The cut parts the whole film cleanly from the lower lead. Other samples, in r²SCAN: 4.37 and 4.66.", "r²SCAN": 4.17, "PBEsol": 4.42, "RPBE": 3.37}], "agreement": {"margin": 0.05, "all methods": {"on_each_member's_sign": {"agree": 5, "disagree": 0}, "on_each_pair's_order": {"agree": 10, "disagree": 0}}, "PBEsol against r²SCAN": {"on_each_member's_sign": {"agree": 5, "disagree": 0}, "on_each_pair's_order": {"agree": 10, "disagree": 0}, "mean_difference": 0.278, "mean_absolute_difference_as_percent_of_the_mean_size": 7.2, "mean_absolute_difference_in_changes_between_members_as_percent_of_their_mean_size": 15.6}, "RPBE against r²SCAN": {"on_each_member's_sign": {"agree": 5, "disagree": 0}, "on_each_pair's_order": {"agree": 10, "disagree": 0}, "mean_difference": -0.794, "mean_absolute_difference_as_percent_of_the_mean_size": 20.7, "mean_absolute_difference_in_changes_between_members_as_percent_of_their_mean_size": 6.8}}}]}